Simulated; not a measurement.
{"formula": "CaYMn2O6", "space_group": "Pmn2_1", "property": "plasma frequency and Fermi velocity", "method": {"name": "r²SCAN+U (U = 1.7 eV on Mn)", "program": "The DFT code and BoltzTraP2 26.3.1", "known_error": "In our tests on 28 metals, its plasma frequencies missed the measured ones by 13% in the median and were mostly too high, most of all in the magnets Fe and FeSn, at 1.7 and 2.6 times the measured."}, "notes": ["BoltzTraP2 interpolated the bands from 708 irreducible k-points. The sums over the Fermi surface are at 300 K, without spin–orbit coupling. The plasma frequency is Drude's, unscreened. All electrons are taken to have one mean free path λ, which isn't calculated. Correlations that make electrons heavier are left out.", "These figures depend on the U, and this method can leave a real Mott insulator metallic.", "These are the figures of the magnetic order that is given, and can change much with that order.", "The remaining notes are on the crystal's structure and ground state.", "r²SCAN+U can choose the wrong magnetic order, or give one to a crystal that really has none."], "caution": "The crystal's structure or ground state is in some doubt; see the notes after the results.", "values": {"plasma_frequency_eV": 2.62, "rms_fermi_velocity_1e5_m_per_s": 4.41, "resistivity_times_mean_free_path_1e-16_ohm_m2": 33.6, "lowest_plasma_frequency_eV": 2.15, "highest_plasma_frequency_eV": 2.86, "resistivity_times_mean_free_path_along_best_axis_1e-16_ohm_m2": 28.4, "resistivity_times_mean_free_path_along_worst_axis_1e-16_ohm_m2": 49.1, "spin_polarisation_of_current_percent": 100}, "structure": {"cell": {"a": 7.469, "b": 5.467, "c": 5.291}, "sites": [["Ca", "2a", 0, 0.1992, 0], ["Y", "2a", 0, 0.6884, 0.4744], ["Mn", "4b", 0.25, 0.2459, 0.4887], ["O", "2a", 0, 0.2776, 0.5707], ["O", "2a", 0, 0.7734, 0.8932], ["O", "4b", 0.2022, 0.9499, 0.2901], ["O", "4b", 0.2062, 0.4605, 0.1988]], "relaxed_in": "r²SCAN+U (U = 1.7 eV on Mn)", "starting_structure": "a calculated one from the Materials Project"}, "ground_state": {"method": "r²SCAN+U", "program": "dft", "energy_above_hull_meV_per_atom": 0, "magnetic_order": "ferromagnetic"}, "notes_on_the_results": {"notes": ["The plasma frequency is 2.86 eV along b, 2.80 along c and 2.15 along a, with a root mean square of 2.62.", "The resistivity times λ is 28.4 × 10⁻¹⁶ Ω m² along b, 29.6 along c and 49.1 along a, with a harmonic mean of 33.6.", "The mean plasma frequency is 2.62 eV for the majority spin and 0.00 eV for the minority spin, which add in squares. In these sums the two spins have 0.15 and 0.00 states per eV and atom. With one relaxation time, the current's spin polarisation is 100%, in favour of the majority spin.", "The remaining notes are on the crystal's structure and ground state.", "The crystal's relaxation began in space group Pc with 20 atoms in the primitive cell, and ended within 0.03 Å of the higher symmetry of space group Pmn2_1.", "The crystal comes out as a metal with its U, which suits insulators: a U favours moments, and an order of charges or orbitals that would open a gap can be missed."]}, "run_times": {"this_property": ["r²SCAN+U single point with band energies, 6 runs (20 atoms, 400 k-points, spin-polarised): from 72 s (bands at 275 k-points) to 2.0 min (bands at 320 k-points) on 16 vCPUs (AMD EPYC), summing to 9.6 min.", "BoltzTraP2, band interpolation and Boltzmann transport, 3 runs (20 atoms, 4 bands): from 3 s (104 irreducible k-points) to 5 s (708 irreducible k-points) on 4 vCPUs (Intel Xeon), summing to 11 s.", "Together these used 2.6 vCPU-hours."]}}